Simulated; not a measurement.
{"formula": "NdErO2(CN2)", "space_group": "P3m1", "property": "refractive index and optical absorption", "method": {"name": "r²SCAN by independent particles, moved to HSE06's gap, without excitons, local fields, phonons or spin–orbit coupling", "program": "our DFT code", "known_error": "We have no test with 4f electrons held in the core, and in our tests on 54 other crystals with direct gaps over 1.2 eV, it missed the refractive index measured below the gap by 3% on average."}, "notes": ["The remaining notes are on the crystal's structure and ground state.", "Nd and Er are calculated as trivalent, with their 4f electrons held in the core, so those moments and levels are left out. Their PAW files are pslibrary's, regenerated with an added f projector that was set by agreement with VASP.", "The gap in r²SCAN is usually too narrow, but the 4f levels that are left out, above all Pr's and Tb's, can really lie inside a wide gap, and make the real one narrower still."], "structure": {"cell": {"a": 3.783, "c": 8.232}, "sites": [["Nd", "1a", 0, 0, 0], ["Er", "1b", "1/3", "2/3", 0.3569], ["C", "1c", "2/3", "1/3", 0.6724], ["O", "1a", 0, 0, 0.2916], ["O", "1b", "1/3", "2/3", 0.0869], ["N", "1c", "2/3", "1/3", 0.5236], ["N", "1c", "2/3", "1/3", 0.8219]], "relaxed_in": "r²SCAN", "starting_structure": "a calculated one from the Open Quantum Materials Database"}, "values": {"refractive_index_at_long_wavelengths": 1.96, "electronic_permittivity": 3.84, "refractive_index_at_589_nm": 2.0, "refractive_index_at_589_nm_by_polarisation": {"across c": 1.88, "along c": 2.22}, "birefringence_at_long_wavelengths": 0.317, "birefringence_at_589_nm": 0.347, "abbe_number": 36, "onset_of_direct_absorption_at_1_per_μm_eV": 5.61, "onset_above_band_gap_eV": 0.52, "onset_of_direct_absorption_at_10_per_μm_eV": 5.81, "direct_absorption_at_589_nm_per_μm": 0, "efficiency_of_an_ideal_solar_cell_0.5_μm_thick_by_direct_absorption_percent": 0.0}, "ground_state": {"method": "r²SCAN", "program": "our DFT code", "energy_above_hull_meV_per_atom": 24, "magnetic_order_without_4f_moments": "none"}, "notes_on_the_results": {"notes": ["Every transition is moved up by 0.84 eV, which makes the least direct gap 5.10 eV, as in HSE06. That is also its band gap, to within 0.02 eV.", "The transition across r²SCAN's least direct gap, at Γ, is forbidden or nearly so: its Kane energy 2|p|²/m is under 0.01 eV. The first transition at that point whose mean Kane energy is 1 eV or more lies 0.73 eV higher.", "Direct absorption that is under 1 per μm, but can still matter in a thick piece, begins at the least direct gap of 5.10 eV.", "The polarisations' onsets lie close together: their spread, from where one reaches 1 per μm to where all do, is 0.07 eV.", "Up to 12 eV, the mean ε₂, smoothed by 0.1 eV, has peaks of 2.7 at 6.1 eV, 6.3 at 7.5 eV, 6.4 at 8.1 eV and 4.9 at 9.7 eV.", "Local fields, which are strong in a molecule or a molecular ion, would lower the index most along its bonds, and can halve the birefringence, though they hardly changed a carbonate's. The 4f electrons of Nd and Er are held in the core, so every transition from or to them is missing, and the real crystal can absorb light below these onsets.", "The onsets share the error of HSE06's gap. In our tests on crystals other than halides to which it gave 4 to 6 eV, HSE06 missed 14 measured band gaps by 0.4 eV on average, nearly always too narrow, and 28 edges of absorption by as much, either way."]}, "run_times": {"this_property": ["Our DFT code, HSE06 single point with band energies (7 atoms, 75 k-points, bands at 6 k-points): 75 s on 16 vCPUs (Intel Xeon).", "Our DFT code, r²SCAN single point with independent-particle optics (7 atoms, 243 k-points, 57 bands, k·p interpolation between the k-points): 43 s on 4 vCPUs (Intel Xeon).", "Our DFT code, r²SCAN single point with independent-particle optics (7 atoms, 243 k-points, 1 k-point for the optics, 24 empty bands): 12 s on 4 vCPUs (Intel Xeon).", "Together these used 24 vCPU-minutes."]}}